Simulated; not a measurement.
{"subject": "Diffusion of one Cr adatom on Ru(0001)", "series": ["Adatoms on Ru(0001), in which the adatom changes", "Cr adatoms on metals' close-packed faces, in which the substrate's metal changes"], "substrate": "The cell has Ru₆₄ and one adatom, in 10.79 × 10.79 Å at 60°, and is 21.9 Å high. It was cut from the hcp crystal (a = 2.697 Å in r²SCAN+rVV10, and r²SCAN+rVV10's c/a of 1.577), with close-packed rows along x, and its lowest 32 atoms are held. The clean slab was relaxed in each semilocal method, also from one random shake, which found nothing lower by over 0.02 eV. No other reconstruction was tried, whatever the real face does.", "method": {"r²SCAN+rVV10": "Plane-wave PAW in the DFT code, with a cutoff of 510 eV (the middle of a smooth one), 3 × 3 k-points centred on Γ, Gaussian smearing of 0.15 eV extrapolated to zero, and a dipole correction. Spin is collinear, with a free moment. Each site and saddle is converged to 0.03 eV/Å on DFT's own forces, and each saddle's DFT curvature along its path is negative or nearly zero, unless a doubt says otherwise. Forces had an SCF tolerance of 1e-6 eV an atom, which is looser than the default. Each energy had the default, and the program's search for lower electronic states.", "PBEsol": "Converged in the same way at its own lattice constant (-0.2%), with a cutoff of 420 eV. Its points began at r²SCAN+rVV10's, and it had no search of its own for other sites or paths.", "RPBE": "Converged in the same way at its own lattice constant (+1.4%), with a cutoff of 420 eV. Its points began at r²SCAN+rVV10's, and it had no search of its own for other sites or paths.", "search": "The learned potential PET-OMat-S v1.0.0, corrected to this case's 23 r²SCAN+rVV10 points, proposed the structures. From 6 unlike places it found 2 sites and traced 2 paths between sites, and 4 exchanges with one surface atom, of which DFT followed the lowest if it came within about 0.6 eV of the hops. Every energy here is DFT's, but which sites a saddle joins, and the stability of each point in other directions, rest on that corrected potential. An exchange that DFT didn't follow can still end far below the adatom's lowest site.", "left_out": "The energies have no zero-point or thermal part, and no spin–orbit coupling. The cell is neutral, and the surface has no defects but those named."}, "known_errors": ["Against 87 measured barriers on flat faces, mostly of metals, r²SCAN+rVV10's median error is 26% (0.08 eV), more often too high than too low, which misses our mark of 20%. Between cases that share an adatom or a substrate and differ by over 0.1 eV, it has the right order in 169 of 186 pairs, with a mean error of 47% of the mean difference. The measurements have errors too, and those of different laboratories sometimes differ severalfold. On the 67 that all three have, the median errors are 25% in r²SCAN+rVV10, 26% in PBEsol and 19% in RPBE.", "Against 26 measured adsorption energies of metal atoms, nearly all on metals, r²SCAN+rVV10's median error is 26% (0.53 eV; always guessing the measured median gives 15%), and it binds too strongly in 21. That misses our mark of 10%.", "A harder search from other starts, begun on another potential, was made for 24 random cases of this sort. It changed none of 31 barriers by over 0.03 eV, and 2 more had a value in only one of the searches. Rearranged structures are only met by chance, and it met one over 0.1 eV below the usual search's lowest in 1 of those cases. In one its lowest site was 1.6 eV (20%) higher.", "In 15 random cases on flat metals, two more layers with a finer k-mesh and more vacuum changed barriers by a mean of 0.01 eV (2% of their mean size) and at most 0.03 eV, and adsorption energies by a mean of 0.04 eV (1% or less of their mean size) and at most 0.14 eV. In 1 case the larger cell gave no barrier. In one more the two cells' lowest sites were unlike structures, 2.8 eV apart.", "In 11 random cases on flat metals, a wider cell changed barriers by a mean of 0.01 eV (3% of their mean size) and at most 0.07 eV, and adsorption energies by a mean of 0.04 eV (1% of their mean size) and at most 0.11 eV. In one more the two cells' lowest sites were unlike structures, 1.1 eV apart."], "meanings": "An adsorption energy is from the clean slab and the free atom, and is negative where the atom binds. A barrier for hopping is the highest saddle on the lowest route that was found from the adatom's lowest site to a copy of it, less that site's energy. A structure counts as rearranged, and not as a site, if an atom of the slab has left its place, or if the adatom lies over 2 Å below where it would touch the slab from above (by covalent radii).", "doubts": ["Some of these results are doubtful; see the notes after them."], "energies_eV": {"barrier for hopping, in the easiest direction": {"r²SCAN+rVV10": 0.161, "PBEsol": 0.44, "RPBE": 0.207}, "adsorption energy": {"r²SCAN+rVV10": -3.201, "PBEsol": -3.794, "RPBE": -2.795}}, "agreement_between_methods": ["The barrier for hopping spans 0.279 eV among these 3 methods, or 104% of their mean size.", "The adsorption energy spans 0.999 eV among these 3 methods, or 31% of their mean size.", "They agree on the sign of each energy that more than one of them gives."], "rates_per_second": {"about": "At 25, 100, 250 and 400 °C, for crossing one copy of that saddle from the site that its barrier counts from, by transition-state theory with no tunnelling or recrossing. Every method takes r²SCAN+rVV10's prefactors, which treat the adatom alone, on a held slab, as a quantum harmonic oscillator. The prefactors haven't been checked against measurements, and an error of 0.1 eV in a barrier changes a rate 49-fold at 25 °C and 5.6-fold at 400 °C.", "hopping, in the easiest direction": {"prefactor": "2.5e12, 2.5e12, 2.5e12, 2.5e12 (from vibrations of 2.6, 2.6 and 4.8 THz at the site, and 2.5 and 5.1 THz across the saddle)", "note": "The barrier is under 3 kT from 400 °C in r²SCAN+rVV10. The motion is then no longer by separate hops, and the rate is only a scale.", "r²SCAN+rVV10": "4.8e9, 1.7e10, 7.1e10, 1.6e11", "PBEsol": "9.3e4, 2.9e6, 1.5e8, 1.3e9", "RPBE": "8.1e8, 4.1e9, 2.6e10, 7.2e10", "fastest_over_slowest": "5.2e4, 5.9e3, 4.9e2, 1.2e2"}}, "routes_in_r²SCAN+rVV10": {"barrier for hopping, in the easiest direction": "Routes of this height span the whole plane. On the corrected potential one of them has 2 moves, of 1.6 and 1.6 Å, and advances by (-2.7, 0.0) Å."}, "sites_and_saddles_in_r²SCAN+rVV10": {"lowest site": {"place": "an hcp hollow (above an atom of the second layer)", "nearest_neighbours_A": "1 Ru at 2.51, 2 Ru at 2.52", "height_over_the_clean_slab's_outermost_atom_A": 1.93, "most_displaced_atom_of_the_slab": "Ru, by 0.09 Å", "adatom's_Bader_charge_e": 0.61, "adatom's_Hirshfeld_moment_muB": 3.9, "cell's_moment_muB": 2.36, "change_in_the_work_function_eV": -0.65, "atoms_around_the_adatom_A": "Cr 0.00 0.00 0.00; Ru 1.42 -0.82 -1.91; Ru -1.42 -0.82 -1.90; Ru 0.00 1.64 -1.90; Ru 0.00 -3.11 -1.93; Ru 2.70 1.56 -1.93; Ru -2.70 1.56 -1.93; Ru 0.00 0.00 -3.99"}, "saddle of the hop": {"energy_over_the_lowest_site_eV": 0.161, "place": "0.3 Å from a bridge", "nearest_neighbours_A": "2 Ru at 2.51, 1 Ru at 2.89", "height_over_the_clean_slab's_outermost_atom_A": 2.08, "most_displaced_atom_of_the_slab": "Ru, by 0.06 Å", "adatom's_Bader_charge_e": 0.6, "adatom's_Hirshfeld_moment_muB": 4.2, "cell's_moment_muB": 3.05, "change_in_the_work_function_eV": -0.73, "adatom's_rough_share_of_the_motion_along_the_path": 0.97, "atoms_around_the_adatom_A": "Cr 0.00 0.00 0.00; Ru 1.41 0.30 -2.06; Ru -1.41 0.30 -2.06; Ru 0.00 -2.03 -2.05; Ru 0.00 2.63 -2.06; Ru 2.69 -2.03 -2.07; Ru -2.69 -2.03 -2.07"}, "other site 1": {"energy_over_the_lowest_site_eV": 0.15, "place": "an fcc hollow (above no atom of the second layer)", "nearest_neighbours_A": "2 Ru at 2.60, 1 Ru at 2.61", "height_over_the_clean_slab's_outermost_atom_A": 2.08, "most_displaced_atom_of_the_slab": "Ru, by 0.04 Å", "adatom's_Bader_charge_e": 0.6, "adatom's_Hirshfeld_moment_muB": 4.23, "cell's_moment_muB": 3.03, "change_in_the_work_function_eV": -0.74, "atoms_around_the_adatom_A": "Cr 0.00 0.00 0.00; Ru 1.37 0.78 -2.07; Ru -1.38 0.78 -2.07; Ru 0.00 -1.60 -2.07; Ru 0.00 3.10 -2.08; Ru 2.69 -1.56 -2.08; Ru -2.69 -1.56 -2.08"}}, "clean_surface": {"work_function_eV": {"r²SCAN+rVV10": 5.15, "PBEsol": 5.18, "RPBE": 4.85}, "top_layer's_d_band_centre_from_the_Fermi_level_eV": {"r²SCAN+rVV10": {"Ru": -1.57}}}, "free_atom": {"moment_muB": {"r²SCAN+rVV10": 6.0, "PBEsol": 6.0, "RPBE": 6.0}}, "notes_on_the_results": {"doubts": ["At the saddle of the hop the curvature along the estimated path is +0.27 eV/Å² in PBEsol, so it may be a shallow dip beside a slightly higher saddle.", "The methods give the adatom unlike spins at its lowest site, with 3.9 μB in r²SCAN+rVV10, 0.0 μB in PBEsol and 3.2 μB in RPBE."]}, "run_times": ["r²SCAN+rVV10 relaxation of a bulk metal in the DFT code (2 atoms): 12 s on 8 vCPUs (AMD EPYC).", "r²SCAN+rVV10 relaxation of a clean slab (64 atoms): 898 s on 16 vCPUs (AMD EPYC).", "search for sites and paths on the learned potential PET-OMat-S v1.0.0 (65 atoms): 92 s on 8 vCPUs (AMD EPYC).", "r²SCAN+rVV10 single points that steer the search in the DFT code, 3 runs (65 atoms): 325 to 471 s each on 16 vCPUs (Intel Xeon).", "search for sites and paths on the learned potential PET-OMat-S v1.0.0, corrected to the DFT points so far, 4 runs (65 atoms): 87 to 147 s each on 8 vCPUs (AMD EPYC, Intel Xeon).", "r²SCAN+rVV10 points that settle a minimum, and its search for lower states, in the DFT code, 2 runs (65 atoms): 776 to 1,058 s each on 16 vCPUs (AMD EPYC, Intel Xeon).", "r²SCAN+rVV10 points that settle a saddle, and its search for lower states, in the DFT code, 2 runs (65 atoms): 2,172 to 7,931 s each on 16 vCPUs (AMD EPYC, Intel Xeon).", "r²SCAN+rVV10 single point of a clean slab, with the search for lower states, in the DFT code (64 atoms): 890 s on 16 vCPUs (AMD EPYC).", "r²SCAN+rVV10 states of a free atom in the DFT code (1 atoms): 31 s on 8 vCPUs (AMD EPYC).", "r²SCAN+rVV10 single points for the adatom's vibrations in the DFT code, 2 runs (65 atoms): 834 to 1,516 s each on 16 vCPUs (AMD EPYC 9755, Intel Xeon).", "PBEsol relaxation of a bulk metal in the DFT code (2 atoms): 8 s on 8 vCPUs (AMD EPYC).", "PBEsol relaxation of a clean slab, 2 runs (64 atoms): 13 to 207 s each on 16 vCPUs (AMD EPYC).", "PBEsol single point of a clean slab, with the search for lower states, in the DFT code (64 atoms): 151 s on 16 vCPUs (AMD EPYC).", "PBEsol states of a free atom in the DFT code (1 atoms): 10 s on 8 vCPUs (AMD EPYC).", "PBEsol points that settle a minimum, and its search for lower states, in the DFT code, 2 runs (65 atoms): 323 to 1,051 s each on 16 vCPUs (AMD EPYC, Intel Xeon).", "PBEsol points that settle a saddle, and its search for lower states, in the DFT code (65 atoms): 1,010 s on 16 vCPUs (Intel Xeon).", "RPBE relaxation of a bulk metal in the DFT code (2 atoms): 8 s on 8 vCPUs (AMD EPYC).", "RPBE relaxation of a clean slab, 2 runs (64 atoms): 14 to 187 s each on 16 vCPUs (AMD EPYC).", "RPBE single point of a clean slab, with the search for lower states, in the DFT code (64 atoms): 196 s on 16 vCPUs (AMD EPYC).", "RPBE states of a free atom in the DFT code (1 atoms): 10 s on 8 vCPUs (AMD EPYC).", "RPBE points that settle a minimum, and its search for lower states, in the DFT code, 2 runs (65 atoms): 437 to 576 s each on 16 vCPUs (AMD EPYC, Intel Xeon).", "RPBE points that settle a saddle, and its search for lower states, in the DFT code (65 atoms): 513 s on 16 vCPUs (Intel Xeon)."]}